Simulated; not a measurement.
{"formula": "Cu2MgO4", "space_group": "I4_1/a", "property": "surface energy and band edges", "of": {"face": "(1 0 1)", "terminations": ["O, with MgO at 0.21 Å beneath it as cut", "O, with Cu3O2 at 1.02 Å beneath it as cut"]}, "method": {"name": "r²SCAN on a slab", "program": "dft"}, "notes": ["The cut breaks 13.9 Mg–O (2.19 to 2.33 Å) and 6.9 Cu–O (1.82 to 1.83 Å) bonds per nm², for the two new faces together.", "The slab's two sides differ, so its energy and stress are their means, and any pair of numbers is in the order of the terminations.", "The slab is bare and stoichiometric. A learned potential (PET-OMat) chose its cut.", "The remaining notes are on the crystal's structure and ground state.", "In our tests on oxides and fluorides of Cu or Ag that is beyond divalent, the gap in r²SCAN was typically 45 to 65% narrower than HSE06's, which may itself be too wide."], "caution": "Some of these results are doubtful; see the notes after them.", "structure": {"origin_choice": 2, "cell": {"a": 5.368, "c": 9.313}, "sites": [["Cu", "8c", 0, 0, 0], ["Mg", "4b", 0, 0.25, 0.625], ["O", "16f", 0.1569, 0.0468, 0.8272]], "relaxed_in": "r²SCAN", "starting_structure": "a calculated one from the Materials Project", "slab": {"atoms": 70, "thickness_A": 23.3, "surface_cell": {"a": 5.37, "b": 6.01, "gamma": 116.5}}}, "values": {"mean_surface_energy_J_per_m2": null, "ionisation_energy_eV": null, "electron_affinity_eV": null}, "ground_state": {"method": "r²SCAN", "program": "dft", "energy_above_hull_meV_per_atom": 12, "magnetic_order": "none"}, "notes_on_the_results": {"notes": ["As cut, the slab has an electric field inside, from a polar cut or from charge that passes between its sides, and it wasn't relaxed. Another termination of this face needn't have one. Such a field tilts a slab's levels, and makes its energy depend on its thickness. So its figures are unreliable, and none is given as a value.", "The remaining notes are on the crystal's structure and ground state.", "The crystal's relaxation moved far from the starting structure."], "on_the_method": {"known_error": "None applies, since it gives no value."}}, "run_times": {"this_property": ["The learned potential PET-OMat, first guess at the structure, which DFT may not use (14 atoms): 7 s on 4 vCPUs (Intel Xeon).", "The learned potential PET-OMat, screening and relaxations of candidate slabs, 3 runs (at most 128 atoms): from 2.0 min (1 face) to 10 min (12 faces) on 16 vCPUs, summing to 15 min.", "r²SCAN single point, 22 runs: from 10 s (28 atoms, 120 k-points) to 17 min (112 atoms, 54 k-points, cell with vacuum) on 16 vCPUs, summing to 94 min.", "r²SCAN single point, 2 runs (14 atoms): 40 s (225 k-points) and 48 s (240 k-points) on 4 vCPUs (Intel Xeon).", "r²SCAN relaxation in a fixed cell, 9 runs (cell with vacuum): from 86 s (84 atoms, 24 k-points, 5 steps) to 16 min (140 atoms, 24 k-points, 8 steps) on 16 vCPUs, summing to 43 min.", "r²SCAN single point with band energies, 2 runs (54 k-points, bands at 17 k-points, cell with vacuum): 4.0 min (112 atoms) and 17 min (140 atoms) on 16 vCPUs.", "r²SCAN single point with band energies, 2 runs (14 atoms, bands at 1 k-point): 12 s (5×5×5 k-mesh) and 13 s (128 k-points) on 4 vCPUs (Intel Xeon).", "HSE06 single point with band energies (14 atoms, 5×5×5 k-mesh, bands at 1 k-point): 34 s on 16 vCPUs (Intel Xeon).", "HSE06 single point, 3 runs (cell with vacuum): from 17 min (84 atoms, 8 k-points) to 20 min (84 atoms, 12 k-points) on 16 vCPUs (Intel Xeon), summing to 55 min.", "Together these used 61 vCPU-hours.", "These runs were for 5 cuts of its faces together."]}}